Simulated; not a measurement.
{"step": "Co(CH3CH(CH2)NC(CH3)NCH(CH3)CH3)* → Co* + CH3CH(CH2)NC(CH3)NCH(CH3)CH3*", "face": "CoAl(110)", "about": "Part of a network of reactions for the thermal atomic layer deposition of CoAl on itself. The slab was cut from the crystal at rev-vdW-DF2's lattice (a = 2.839 Å), and is 6.2 Å thick, with its lowest 50% of atoms held and Al and Co outermost. It's the face that NiAl and RhAl have lowest in rev-vdW-DF2, and its surface energy is 5% above that of CoAl's own lowest, (210), at the middle of the film's range of chemical potentials. In rev-vdW-DF2's tests of this slab with Cl, CO and an adatom, a finer k-mesh than the energies' moved an energy of adsorption by up to 0.02 eV (0.8%), a wider cell (where the site was the same) by 0.006 eV (0.3%), and more held layers by 0.04 eV (1.9%), where the percentages are of those energies' mean size. The clean slab has no moment in rev-vdW-DF2, but r²SCAN+rVV10 has a magnetic state that is 41 meV an atom lower, which isn't used.", "method": "Plane-wave PAW DFT in our DFT code. rev-vdW-DF2 made the structures and vibrations, from starts that learned potentials proposed, and r²SCAN+rVV10, optB88-vdW and RPBE are single points on those structures. optB88-vdW is close kin to rev-vdW-DF2, so their agreement shows little, and RPBE has no dispersion, so it binds large fragments too weakly. A star marks what is adsorbed. Each fragment is alone in its cell on a clean face, where a film that grows is crowded and rough. Energies are electronic, with no zero-point energy unless they say so. The slab is Al56Co56, with its lowest 56 atoms held, in a cell of 1.60 nm² by 25 Å, with a dipole correction. Its k-mesh is 2×2 shifted for structures and 2×2 shifted for energies, which are extrapolated from a Gaussian smearing of 0.2 eV. Each energy had a search for lower electronic states. rev-vdW-DF2's also tested for a magnet, and the other methods have spin only where it found one. Wavenumbers are with the slab held still, so by the reduced mass the stretch of a bond to one of its atoms is too low, by up to about half where that atom is much the lighter. Reactants and products are each at their lowest found, and apart, from runs that aren't among those timed here. Atoms count as bonded within 1.22 times the sum of their covalent radii plus 0.1 Å, and hollows of different stacking aren't told apart.", "search": "The learned potential PET-MAD began 32 scans, and refined the lowest, which it also tried at 24 other places. Another learned potential climbed from 32 copies of the lowest tops. A second search began from a low pose of Co(CH3CH(CH2)NC(CH3)NCH(CH3)CH3)* that DFT had relaxed. DFT tried 6 of the lowest paths, and a lower one may exist. Moves between sites and conformers are taken to be faster than the step. One calculator jumped between all these structures, which is the likely cause of any warning on its trajectory's energy.", "known_errors": ["Against 15 barriers of small molecules on Ru, Rh, Ir and NiAl, derived from measurements (three are those of functionals that match molecular beams, one of them RPBE), the mean absolute error was 0.41 eV (46% of the mean size) in rev-vdW-DF2, 0.50 (55%) in r²SCAN+rVV10, 0.35 (39%) in optB88-vdW and 0.16 (18%) in RPBE. On average rev-vdW-DF2 put the 7 from the gas 0.56 eV (77%) too low, the 5 splittings on the surface 0.29 eV (31%) too low and the 3 recombinations 0.28 eV (22%) too high. In rev-vdW-DF2, 29 differences between them of over 0.2 eV (0.87 on average) were 58% off, and 86% had the right sign. So rev-vdW-DF2 missed our pass mark (0.2 eV and 25%, with differences under 50% off and 85% right in sign). RPBE met it. Trends between faces are barely tested. No measured case had a halogen, a precursor or a large ligand, or was on Mo or a silicide.", "In all 26 whole reactions that were checked against tabulated enthalpies (of metal halides, carbonyls and RuO₄), all four methods put the way from the gaseous precursor to the film too far uphill, by a mean 1.6 to 1.9 eV a molecule (47% to 57% of the mean size). Their spread doesn't show this error, and how it's shared among the steps is unknown.", "A random 162 steps were searched again on PET-MAD alone, about three times as hard and from another seed. In rev-vdW-DF2 its top was over 0.1 eV lower (about 14% of a typical barrier) in 24, and that much higher in 11. Only 10 of the lower ones were converged saddles that lead to the products, and those were at most 0.5 eV lower.", "As a test of the program alone, VASP made r²SCAN+rVV10 single points on the same structures for 1099 steps of smaller fragments without spin. Its barriers differed from our DFT code's by a mean 0.004 eV (0.6% of their mean size), and by at most 0.03."], "outcome": "The top is a saddle that was converged on DFT's forces, with a negative curvature along its mode. DFT relaxations from its two sides gave the structures before and after it. Those could stop at 0.05 eV/Å, so either may be a shelf and no true minimum.", "top_above_the_reactants_eV": {"rev-vdW-DF2": 0.81, "optB88-vdW": 0.8, "RPBE": 1.22}, "reaction_energy_eV": {"rev-vdW-DF2": -0.4, "optB88-vdW": -0.32, "RPBE": 0.29, "signs": "differ, but only by RPBE's"}, "rates": {"about": "By transition-state theory, at kT/h over the highest in free energy of the top and the two sides, with no tunnelling, diffusion or count of equivalent paths. Where two fragments meet, a constant is per site, and is to be multiplied by both coverages. The adsorbate's atoms vibrate harmonically on a rigid slab, with imaginary modes and those under 50 cm⁻¹ raised to that, which understates the entropy of what is loosely bound.", "°C": [200, 300, 400], "forward": {"rev-vdW-DF2_zero_point_change_to_the_top_eV": -0.02, "rev-vdW-DF2_prefactor_over_the_top_at_300_°C_per_s": "3.4e+12", "log10_rate_constant_per_s": {"rev-vdW-DF2": [4.1, 5.6, 6.6], "r²SCAN+rVV10": [3.2, 4.9, 6.1], "optB88-vdW": [4.2, 5.7, 6.7], "RPBE": [-0.3, 2.0, 3.6], "range": [4.5, 3.7, 3.1], "range_without_RPBE": [1.0, 0.8, 0.6]}}, "backward": {"rev-vdW-DF2_zero_point_change_to_the_top_eV": 0.0, "rev-vdW-DF2_prefactor_over_the_top_at_300_°C_per_s": "1.3e+13", "log10_rate_constant_per_s": {"rev-vdW-DF2": [0.1, 2.4, 4.0], "r²SCAN+rVV10": [-1.4, 1.1, 2.9], "optB88-vdW": [1.1, 3.3, 4.7], "RPBE": [3.1, 4.9, 6.1], "range": [4.5, 3.8, 3.2], "range_without_RPBE": [2.5, 2.2, 1.8]}}}, "in_rev-vdW-DF2": {"apart": {"Co(CH3CH(CH2)NC(CH3)NCH(CH3)CH3)*": "Co to 2 Al and 2 Co; C to 1 Al and 2 Co; H to 1 Co; N to 1 Al", "Co*": "Co to 2 Al and 2 Co", "CH3CH(CH2)NC(CH3)NCH(CH3)CH3*": "C to 1 Al and 1 Co; H to 1 Co; N to 1 Al and 1 Co (×2); C to 1 Co"}, "along_the_path": {"before": {"eV_against_the_top_on_the_structures_mesh": -0.01, "parting_Co1–N17_Å": 2.13, "bonded": "Co to 2 Al and 2 Co; C to 1 Co; N to 1 Co; N to 1 Al"}, "top": {"eV_against_the_top_on_the_structures_mesh": 0.0, "parting_Co1–N17_Å": 2.43, "bonded": "Co to 2 Al and 2 Co; C to 1 Co; N to 1 Co; N to 1 Al"}, "after": {"eV_against_the_top_on_the_structures_mesh": -0.19, "parting_Co1–N17_Å": 3.61, "bonded": "Co to 2 Al and 2 Co; C to 1 Co; N to 1 Co; N to 1 Al; H to 1 Co"}}, "at_the_top": {"bonds_to_the_slab_Å": {"Co1–Co(s)": [2.15, 2.36], "Co1–Al(s)": [2.47, 2.75], "C2–Co(s)": [2.05], "N11–Co(s)": [2.02], "N17–Al(s)": [2.03]}, "own_bonds_Å": {"C2–C5": 1.54, "C5–C7": 1.53, "C5–N11": 1.49, "N11–C12": 1.32, "C12–C13": 1.53, "C12–N17": 1.38, "N17–C18": 1.49, "C18–C20": 1.53, "C18–C24": 1.52}, "bader_charge_e": -1.27, "bader_charges_e": {"Co1": -0.19, "C2": -0.23, "C5": 0.32, "C7": 0.0, "N11": -1.09, "C12": 0.91, "C13": 0.0, "N17": -1.27, "C18": 0.34, "C20": 0.01, "C24": 0.0}, "work_function_eV": {"clean": 5.01, "with_it": 3.83}, "d_band_centre_of_the_bonded_atoms_when_clean_eV": -0.72, "moment_of_the_cell_μB": 3.96, "largest_move_of_a_slab_atom_Å": 0.24, "wavenumbers_cm-1": "45i 72 82 91 99 115 128 135 142 157 165 208 213 225 233 268 269 331 358 391 408 430 450 483 503 543 571 615 637 789 810 863 878 895 928 967 981 988 1000 1017 1078 1098 1113 1120 1148 1190 1256 1276 1293 1297 1313 1347 1356 1358 1362 1381 1386 1407 1411 1419 1429 1430 1435 1460 1469 2573 2878 2882 2918 2921 2928 2941 2958 2967 2985 2990 3001 3005 3006 3019 3021", "structure_Å": "Co1 0.00 0.00 1.53; C2 -3.88 2.39 1.92; H3 -4.86 2.75 2.28; H4 -3.82 1.35 2.30; C5 -2.81 3.22 2.63; H6 -2.72 2.80 3.64; C7 -3.16 4.68 2.93; H8 -3.41 5.30 2.05; H9 -2.31 5.18 3.43; H10 -4.03 4.70 3.60; N11 -1.47 3.10 1.97; C12 -0.56 2.43 2.65; C13 -0.86 1.72 3.97; H14 -1.82 1.19 3.91; H15 -0.91 2.40 4.83; H16 -0.09 0.97 4.18; N17 0.71 2.24 2.13; C18 1.81 2.37 3.13; H19 1.54 1.82 4.04; C20 1.99 3.84 3.52; H21 2.76 3.94 4.30; H22 1.05 4.27 3.91; H23 2.29 4.45 2.65; C24 3.10 1.75 2.64; H25 2.99 0.67 2.46; H26 3.47 2.26 1.70; H27 3.92 1.91 3.36; Al(s) 1.06 -2.09 0.07; Al(s) -1.37 1.24 -0.12; Co(s) -1.24 -1.20 -0.08; Co(s) 1.08 0.38 -0.29; Co(s) -3.67 2.05 -0.09; Co(s) -1.34 3.67 0.04; Al(s) 1.00 2.85 0.22"}}, "notes": ["Whatever has over nine atoms other than H is in a wider cell than the rest. Each energy is taken against its own cell's clean slab."], "doubts": ["Some of these results are doubtful; see the notes after them."], "notes_on_the_results": {"doubts": ["Co(CH3CH(CH2)NC(CH3)NCH(CH3)CH3)* has a moment, but r²SCAN+rVV10 would make the whole slab a magnet. So that method ran without spin, and its energy includes rev-vdW-DF2's change with spin, of -0.38 eV.", "Co(CH3CH(CH2)NC(CH3)NCH(CH3)CH3)* had the program's warning on its electronic state: unconfirmed state.", "Co* has a moment, but r²SCAN+rVV10 would make the whole slab a magnet. So that method ran without spin, and its energy includes rev-vdW-DF2's change with spin, of -0.68 eV.", "Co* has a moment in RPBE that differs from rev-vdW-DF2's by over 2 μB, so that energy may include the slab's own magnetism.", "Co* had the program's warning on its electronic state: unconfirmed state.", "The top has a moment, but r²SCAN+rVV10 would make the whole slab a magnet. So that method ran without spin, and its energy includes rev-vdW-DF2's change with spin, of -0.54 eV.", "The top had the program's warning on its electronic state: unconfirmed state."]}, "run_times": ["a search for a fragment's poses with the learned potential PET-MAD (139 atoms): 1,121 s on 16 vCPUs (AMD EPYC).", "a search for a step's saddles with the learned potential PET-MAD, 3 runs (139 atoms): 1,830 to 3,221 s each on 16 vCPUs (AMD EPYC, Intel Xeon).", "rev-vdW-DF2 search for a saddle and its ends in our DFT code, with the learned potential PET-MAD choosing the steps, 4 runs (139 atoms): 3,114 to 6,470 s each on 16 vCPUs (AMD EPYC, Intel Xeon).", "rev-vdW-DF2 relaxation of a slab in our DFT code (112 atoms): 90 s on 16 vCPUs (AMD EPYC).", "rev-vdW-DF2 single point on a slab in our DFT code, with a search for lower electronic states, 4 runs (112 to 139 atoms): 39 to 1,442 s each on 16 vCPUs (AMD EPYC).", "r²SCAN+rVV10 single point on a slab in our DFT code, with a search for lower electronic states, 2 runs (112 to 139 atoms): 185 to 229 s each on 16 vCPUs (AMD EPYC).", "optB88-vdW single point on a slab in our DFT code, with a search for lower electronic states, 2 runs (112 to 139 atoms): 59 to 2,365 s each on 16 vCPUs (AMD EPYC, Intel Xeon).", "RPBE single point on a slab in our DFT code, with a search for lower electronic states, 2 runs (112 to 139 atoms): 37 to 904 s each on 16 vCPUs (AMD EPYC).", "searches for saddles and their ends with a learned potential, and not DFT (139 atoms): 27 s on one shared H100.", "rev-vdW-DF2 force constants of an adsorbate by finite differences in our DFT code, 5 runs (139 atoms): 1,190 to 4,294 s each on 16 vCPUs (AMD EPYC, Intel Xeon)."]}